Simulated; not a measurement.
{"formula": "RbInHfF6", "space_group": "P-31c", "property": "orbital make-up of the electronic states", "method": {"name": "r²SCAN, with Löwdin's projections of the states", "program": "our DFT code", "known_error": "In our tests on 61 crystals, our DFT code and VASP agreed within 0.05 eV on a centre and 1 point on a share nine times in ten, but another choice of orbitals often changes a share by 10 to 60% of itself, and typically moves a centre by 0.1 eV, or by 0.3 for an early metal's d and 0.7 for a metal's p."}, "notes": ["Our DFT code projects the states on free atoms' orbitals, made orthogonal by Löwdin's method, and our own script averages over energy, so counts and shares are approximate.", "A shell's centre is the mean energy of the middle 80% of its filled states, over all its element's atoms, and its marks are the means around their 10% and 90% points. Its count includes its share of the bonds, so a formally empty shell has one too.", "What a shell has below the lowest energy that is counted, as in the 2s bands of N, O and F, is left out, so its count can be short.", "Energies are from the valence-band top, and states are counted down to −12 eV, or −17 for Rb 4p and In 5s. A shell may have gaps between its marks, so its centre is a mean and needn't be a level. Weight in a distant band can pull a mark far out, and the centre too.", "The shares of the highest filled and the lowest empty state are means over any states that are degenerate with them. Those within 0.3 eV can differ, since a flatter band nearby can outweigh that state.", "The rest of the states lies in shells that aren't named, such as most elements' outer s, or in no orbital, as between the atoms. Most metals' empty p shells aren't projected on, so their neighbours' counts and shares take in part of that weight.", "These states are calculated without spin–orbit coupling, which would split Hf 5d, In 5p and Rb 4p.", "The remaining notes are on the crystal's structure and ground state.", "The gap of a halide in r²SCAN is typically 25 to 35% too narrow, by our tests."], "values": {"filled_shells": {"Rb 4p": {"electrons_per_atom": 6.0, "centre_eV": -9.43, "lower_mark_eV": -9.5, "upper_mark_eV": -9.4}, "In 5s": {"electrons_per_atom": 1.8, "centre_eV": -1.34, "lower_mark_eV": -5.3, "upper_mark_eV": -0.2}, "In 5p": {"electrons_per_atom": 0.4, "centre_eV": -4.22, "lower_mark_eV": -6.0, "upper_mark_eV": -1.0}, "Hf 5d": {"electrons_per_atom": 1.5, "centre_eV": -5.01, "lower_mark_eV": -5.6, "upper_mark_eV": -4.3}, "F 2p": {"electrons_per_atom": 5.6, "centre_eV": -4.04, "lower_mark_eV": -5.4, "upper_mark_eV": -3.1}}, "shares_within_0.3_eV_of_the_valence_band_top_percent": {"In 5s": 76, "F 2p": 18, "Hf 5d": 2, "In 5p": 2, "the rest": 3}, "shares_within_0.3_eV_of_the_conduction_band_bottom_percent": {"In 5p": 88, "F 2p": 5, "Hf 5d": 1, "In 5s": 1, "the rest": 4}, "shares_of_the_highest_filled_state_percent": {"In 5s": 77, "F 2p": 22, "the rest": 2}, "shares_of_the_lowest_empty_state_percent": {"In 5p": 87, "F 2p": 4, "Hf 5d": 2, "the rest": 7}}, "structure": {"cell": {"a": 6.835, "c": 8.112}, "sites": [["Rb", "2c", "1/3", "2/3", 0.25], ["In", "2b", 0, 0, 0], ["Hf", "2d", "2/3", "1/3", 0.25], ["F", "12i", 0.098, 0.4173, 0.6112]], "relaxed_in": "r²SCAN", "starting_structure": "a calculated one from the Alexandria database"}, "ground_state": {"method": "r²SCAN", "program": "our DFT code", "energy_above_hull_meV_per_atom": 71, "magnetic_order": "none"}, "notes_on_the_results": {"notes": ["The highest energy at which Rb 4p holds most of the states is −9.36 eV, and the next band begins 3.50 eV above that."]}, "run_times": {"this_property": ["Our DFT code, r²SCAN single point with density of states (18 atoms, 75 k-points, 700-point k-mesh for the density of states): 37 s on 16 vCPUs (Intel Xeon)."]}}